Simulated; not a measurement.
{"formula": "YSc3O6", "space_group": "Ia-3", "property": "refractive index and optical absorption", "method": {"name": "r²SCAN by independent particles, moved to HSE06's gap, without excitons, local fields, phonons or spin–orbit coupling", "program": "dft", "known_error": "In our tests on 54 crystals with direct gaps over 1.2 eV, it missed the refractive index measured below the gap by 3% on average, while Abbe numbers were about a quarter too high, and absorption near the edge was often only half the measured."}, "notes": ["The remaining notes are on the crystal's structure and ground state.", "The gap in r²SCAN is typically 20 to 30% too narrow, by our tests."], "values": {"refractive_index_at_long_wavelengths": 1.96, "electronic_permittivity": 3.83, "refractive_index_at_589_nm": 1.99, "abbe_number": 41, "onset_of_direct_absorption_at_1_per_μm_eV": 6.1, "onset_above_band_gap_eV": 0.69, "onset_of_direct_absorption_at_10_per_μm_eV": 6.46, "direct_absorption_at_589_nm_per_μm": 0, "efficiency_of_an_ideal_solar_cell_0.5_μm_thick_by_direct_absorption_percent": 0.0}, "structure": {"cell": {"a": 10.032}, "sites": [["Y", "8a", 0, 0, 0], ["Sc", "24d", 0.2804, 0, 0.25], ["O", "48e", 0.1022, 0.1484, 0.6318]], "relaxed_in": "r²SCAN", "starting_structure": "an ordered model of a disordered alloy, made by putting other elements into a structure from the Materials Project or the Crystallography Open Database and relaxing it with the learned potential PET-OMat"}, "ground_state": {"method": "r²SCAN", "program": "dft", "energy_above_hull_meV_per_atom": 33, "magnetic_order": "none"}, "notes_on_the_results": {"notes": ["Every transition is moved up by 1.24 eV, which makes the least direct gap 5.47 eV, as in HSE06. The band gap in HSE06 is 5.41 eV, and without phonons nothing is absorbed between the two.", "The transition across r²SCAN's least direct gap, at Γ, is forbidden or nearly so: its Kane energy 2|p|²/m is under 0.01 eV. The first transition at that point whose mean Kane energy is 1 eV or more lies 0.68 eV higher.", "Direct absorption that is under 1 per μm, but can still matter in a thick piece, begins at the least direct gap of 5.47 eV.", "Up to 12 eV, the mean ε₂, smoothed, has a peak of 7.2 at 9.9 eV.", "The onsets share the error of HSE06's gap. In our tests on crystals other than halides to which it gave 4 to 6 eV, HSE06 missed 14 measured band gaps by 0.4 eV on average, nearly always too narrow, and 28 edges of absorption by as much, either way."]}, "run_times": {"this_property": ["HSE06 single point with band energies (40 atoms, 3×3×3 k-mesh, bands at 4 k-points): 72 s on 16 vCPUs (AMD EPYC).", "r²SCAN single point with independent-particle optics, 2 runs (40 atoms, 32 k-points): 36 s (1 k-point for the optics, 146 empty bands) and 8.7 min (192 empty bands) on 4 vCPUs (AMD EPYC).", "Together these used 56 vCPU-minutes."]}}